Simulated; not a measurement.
{"formula": "Ag3TaTe2Se2", "space_group": "Cmm2", "property": "electronic permittivity and Born charges", "method": {"name": "HSE06 perturbation theory, with the ions held, on the structure from r²SCAN+rVV10", "program": "dft", "known_error": "In our tests of HSE06 on 19 crystals without moments, the electronic permittivity was typically 2% from the measured one, and at worst 35% too low."}, "notes": ["The indices and the reflectance, at normal incidence, hold well below the gap and above the vibrations, and the polarisability is by Clausius and Mossotti's relation. A single permittivity is a mean over directions, and the single index and the reflectance follow from the mean electronic permittivity. The principal indices are listed lowest first, and the birefringence is their spread.", "Tensors have x along a and y in the plane of a and b, and a Born tensor is that of the atom at its site's listed position, with a row for each direction of the field. An element's sites are numbered in the structure's order.", "The structure's stability wasn't tested in HSE06.", "The values leave out spin–orbit coupling.", "The remaining notes are on the crystal's structure and ground state.", "r²SCAN+rVV10 puts Cu's and Ag's filled d levels too high, so such a compound's gap is typically 0.6 to 1.1 eV too narrow, and can close."], "caution": "Some of these results are doubtful; see the notes after them.", "structure": {"cell": {"a": 8.58, "b": 9.116, "c": 6.233}, "sites": [["Ag", "2a", 0, 0, 0], ["Ag", "4c", 0.25, 0.25, 0.4907], ["Ta", "2a", 0, 0, 0.4968], ["Te", "4d", 0.26, 0, 0.2484], ["Se", "4e", 0, 0.2191, 0.7258]], "relaxed_in": "r²SCAN+rVV10", "starting_structure": "a calculated one, made by putting other elements into a structure from the Materials Project or the Crystallography Open Database and relaxing it with the learned potential PET-OMat"}, "values": {"electronic_permittivity": 5.62, "refractive_index": 2.37, "principal_refractive_indices": [2.339, 2.373, 2.402], "birefringence": 0.063, "reflectance_below_the_gap": 0.166, "electronic_polarisability_Å3_per_formula_unit": 35.3, "electronic_permittivity_tensor": [[5.77, 0, 0], [0, 5.63, 0], [0, 0, 5.47]], "born_charges_e": [{"site": "Ag1", "mean": 0.42, "tensor": [[0.36, 0, 0], [0, 0.36, 0], [0, 0, 0.54]]}, {"site": "Ag2", "mean": 0.42, "tensor": [[0.43, 0.06, 0], [0.1, 0.48, 0], [0, 0, 0.37]]}, {"site": "Ta", "mean": 1.71, "tensor": [[1.63, 0, 0], [0, 1.81, 0], [0, 0, 1.69]]}, {"site": "Te", "mean": -0.61, "tensor": [[-1.12, 0, 0.73], [0, -0.17, 0], [0.7, 0, -0.54]]}, {"site": "Se", "mean": -0.88, "tensor": [[-0.3, 0, 0], [0, -1.39, -0.72], [0, -0.72, -0.94]]}]}, "ground_state": {"method": "r²SCAN+rVV10", "program": "dft", "energy_above_hull_meV_per_atom": 73, "magnetic_order": "none"}, "notes_on_the_results": {"notes": ["Where the gap without exact exchange is narrow or closed, as it is here, HSE06's electronic permittivity can be far off."]}, "run_times": {"this_property": ["HSE06 single point (8 atoms, 3×3×3 k-mesh): 19 s on 16 vCPUs (AMD EPYC).", "HSE06 DFPT permittivity and Born charges with their ground state (8 atoms, 3×3×3 k-mesh, further k-points of its own for the field's response): 2.7 min on 16 vCPUs (AMD EPYC).", "Together these used 48 vCPU-minutes."]}}